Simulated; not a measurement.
{"formula": "TaN", "space_group": "Fm-3m", "property": "core-level shift in X-ray photoemission", "of": {"line": "N 1s", "reference": "TiN, in space group 225"}, "method": {"name": "r²SCAN without spin–orbit coupling, with a core electron lifted to the Fermi level on one atom in a supercell of 32 atoms, and the valence electrons relaxed (ΔSCF). Our own script subtracts the reference crystal's result", "program": "VASP 6.6.1", "known_error": "In our tests on 43 lines of metals it missed the measured shifts by 0.3 eV on average, and Pd's and Pt's in intermetallics were about 0.6 too high."}, "notes": ["A positive shift is a higher binding energy than the reference's. The initial-state part is from the level's depth in the ground state, and the screening part is positive where the hole is screened less well than in the reference. Satellites, vibrations and surfaces are left out.", "The level's depth is from the crystal's own cell, and the screening part from two runs of the supercell with the same settings, with the hole and without. There the hole's atom is a species of its own, and the others may have softer PAW files.", "The reference was calculated at its measured structure."], "structure": {"cell": {"a": 4.396}, "sites": [["Ta", "4a", 0, 0, 0], ["N", "4b", 0.5, 0.5, 0.5]], "relaxed_in": "r²SCAN", "starting_structure": "a calculated one from the Materials Project"}, "values": {"binding_energy_from_the_fermi_level_eV": 398.41, "binding_energy_shift_eV": 1.24, "initial_state_part_eV": 1.31, "screening_part_eV": -0.07, "counted_from": "the Fermi level", "reference_counted_from": "the Fermi level"}, "ground_state": {"method": "r²SCAN", "program": "our DFT code", "energy_above_hull_meV_per_atom": 397, "magnetic_order": "none"}, "notes_on_the_results": {"notes": ["The remaining notes are on the crystal's structure and ground state.", "The crystal lies 397 meV per atom above another structure of this formula, a measured one (COD 2106407) in space group P-62m."]}, "run_times": {"this_property": ["VASP, r²SCAN ground state with its core levels, 2 runs (2 atoms): 13 s (21×21×21 k-mesh) and 46 s (22×22×22 k-mesh) on 16 vCPUs (AMD EPYC).", "VASP, r²SCAN ΔSCF core-level binding energy from a ground state and a core-hole run, 2 runs (4×4×4 k-mesh): 2.2 min (32 atoms) and 6.1 min (54 atoms) on 16 vCPUs (AMD EPYC).", "Together these used 2.5 vCPU-hours.", "Its runs, timed or not, include those on its reference."]}}